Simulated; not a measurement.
{"formula": "CeIn2GaBr6", "space_group": "P2_1/c", "property": "Bader charges", "method": {"name": "r²SCAN+U (U = 1 eV on Ce), with Bader's analysis of the density", "program": "our DFT code", "known_error": "In our tests on over 100 crystals, our DFT code's and VASP's mean charges of an element differed by 0.01 e in the median, and by about 0.3 e at most, in perchlorates, where our DFT code's match a calculation with all the electrons."}, "notes": ["A Bader charge is not an oxidation state: in a salt it's usually smaller, and in an alloy it also counts how the atoms share the space.", "Our own script averages the atoms' charges, and gives any maximum of the density on a bond between two like atoms of a non-metal or metalloid to those atoms.", "The remaining notes are on the crystal's structure and ground state.", "In our tests on UO₂, CeO₂ and CeF₃, the gap in r²SCAN+U was about 1 to 3 eV too narrow (against the measured gaps in Chen and Kaltsoyannis, J. Phys. Chem. C 126, 11426, 2022; Lukens et al., Chemical Science, 2023; and Itoh et al., Journal of Luminescence, 2009).", "r²SCAN+U can choose the wrong magnetic order, or give one to a crystal that really has none."], "caution": "The crystal's structure or ground state is in some doubt; see the notes after the results.", "structure": {"cell": {"a": 7.567, "b": 8.462, "c": 13.026, "beta": 121.62}, "sites": [["Ce", "2a", 0, 0, 0], ["In", "4e", 0.299, 0.0894, 0.7646], ["Ga", "2d", 0.5, 0, 0.5], ["Br", "4e", 0.1023, 0.0484, 0.2476], ["Br", "4e", 0.2318, 0.7038, 0.0689], ["Br", "4e", 0.3731, 0.1706, 0.0486]], "relaxed_in": "r²SCAN+U (U = 1 eV on Ce)", "starting_structure": "a calculated one from the Alexandria database"}, "values": {"mean_charges_e": {"Ce": 1.98, "In": 0.76, "Ga": 0.7, "Br": -0.7}, "mean_basin_volumes_Å3": {"Ce": 21.0, "In": 32.2, "Ga": 24.7, "Br": 40.6}}, "ground_state": {"method": "r²SCAN+U", "program": "our DFT code", "energy_above_hull_meV_per_atom": 66, "magnetic_order": "ferromagnetic", "kind_of_order_is_decided_in_this_method": false}, "notes_on_the_results": {"notes": ["The remaining notes are on the crystal's structure and ground state.", "The magnetic order is undecided, since the lowest states are too close to rank with confidence. The spins lie 7.6 Å or more apart and hardly couple, so they would be paramagnetic at all but the lowest temperatures."]}, "run_times": {"this_property": ["Our DFT code, r²SCAN+U single point with Bader charges (20 atoms, 60 k-points, spin-polarised): 67 s on 16 vCPUs (Intel Xeon)."]}}